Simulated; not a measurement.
{"formula": "Ca2Pd6P", "space_group": "C2/m", "property": "orbital make-up of the electronic states", "method": {"name": "r²SCAN, with Löwdin's projections of the states", "program": "our DFT code", "known_error": "In our tests on 61 crystals, our DFT code and VASP agreed within 0.05 eV on a centre and 1 point on a share nine times in ten, but another choice of orbitals often changes a share by 10 to 60% of itself, and typically moves a centre by 0.1 eV, or by 0.3 for an early metal's d and 0.7 for a metal's p."}, "notes": ["Our DFT code projects the states on free atoms' orbitals, made orthogonal by Löwdin's method, and our own script averages over energy, so counts and shares are approximate.", "A shell's centre is the mean energy of the middle 80% of its filled states, over all its element's atoms, and its marks are the means around their 10% and 90% points. Its count includes its share of the bonds, so a formally empty shell has one too.", "Energies are from the Fermi level, and states are counted down to −12 eV, or −17 for P 3p. A shell may have gaps between its marks, so its centre is a mean and needn't be a level. Weight in a distant band can pull a mark far out, and the centre too.", "Densities of states are of both spins, and are converged to about 5%, except beside narrow peaks and in dips. Those at the Fermi level are averaged over about 0.1 eV, so beside a steep edge they take in its tail.", "The rest of the states lies in shells that aren't named, such as most elements' outer s, or in no orbital, as between the atoms. Most metals' empty p shells aren't projected on, so their neighbours' counts and shares take in part of that weight.", "The empty d shell of Ca is projected on for the shares, and not for the counts.", "The d shell of Ca is wide enough to take in part of the neighbours' states, so its weight at the Fermi level can be too high."], "structure": {"cell": {"a": 10, "b": 5.705, "c": 5.714, "beta": 106.33}, "sites": [["Ca", "4i", 0.3654, 0, 0.1851], ["Pd", "4i", 0.1208, 0, 0.7093], ["Pd", "8j", 0.1365, 0.254, 0.2945], ["P", "2a", 0, 0, 0]], "relaxed_in": "r²SCAN", "starting_structure": "a calculated one from the Alexandria database"}, "values": {"filled_shells": {"Pd 4d": {"electrons_per_atom": 9.4, "centre_eV": -3.06, "lower_mark_eV": -4.7, "upper_mark_eV": -1.5}, "P 3p": {"electrons_per_atom": 3.5, "centre_eV": -5.3, "lower_mark_eV": -6.7, "upper_mark_eV": -1.0}}, "states_at_the_fermi_level_per_eV_per_atom": 0.35, "mean_states_per_eV_per_atom_in_ranges_from_the_fermi_level": {"−1.5 to 0 eV": 0.51, "−0.3 to 0 eV": 0.32, "0 to 0.3 eV": 0.46, "0 to 1.5 eV": 0.34}, "shares_at_the_fermi_level_percent": {"Pd 4d": 41, "P 3p": 17, "Ca 3d": 11, "the rest": 30}, "states_at_the_fermi_level_per_eV_per_atom_of_its_element": {"Ca 3d": 0.17, "Pd 4d": 0.22, "P 3p": 0.55}}, "ground_state": {"method": "r²SCAN", "program": "our DFT code", "energy_above_hull_meV_per_atom": 82, "magnetic_order": "none"}, "notes_on_the_results": {"notes": ["Within 1.5 eV of the Fermi level the density of states, per eV and atom and averaged over about 0.1 eV, is highest (1.30) at the lower end of that range. Within 1.5 eV of the Fermi level it is lowest (0.22) at the upper end of that range.", "The remaining notes are on the crystal's structure and ground state.", "The crystal lies 82 meV per atom above another structure of this formula, one built by analogy with a form of Ca₂Pd₆Si, in space group R-3m."]}, "run_times": {"this_property": ["Our DFT code, r²SCAN single point with density of states, 2 runs (9 atoms, 448 k-points, 2,352-point k-mesh for the density of states): 27 to 49 s each on 16 vCPUs (AMD EPYC).", "Of these, the runs added for the analysis of the shells (methods run: r²SCAN) used 13 vCPU-minutes.", "Of these, the runs added for the analysis of the Fermi level (methods run: r²SCAN) used 7.2 vCPU-minutes.", "A calculation may also rest on runs that weren't added for it."]}}